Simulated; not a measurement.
{"series": "CCHCHCH(C)O*, on the clean faces of conductors", "what_changes": "the face", "about": "These values are gathered from the members' own records, and the series may have further members that aren't given here. A pair of members is compared in the methods that have both. The methods disagree on it if two put it in opposite orders, each by more than any stated margin, and it's otherwise too close to tell if one is within that margin. Signs are counted likewise. A percentage is null where the mean size is within the margin. Agreement between methods doesn't show that they're right.", "quantities": [{"quantity": "the energy of 5 CH4(g) + H2O(g) → CCHCHCH(C)O* + 9.5 H2(g), in eV", "methods_and_checks": ["Plane-wave PAW DFT. rev-vdW-DF2 made the structures and vibrations, from starts that learned potentials proposed, and r²SCAN+rVV10, optB88-vdW and RPBE are single points on those structures. optB88-vdW is close kin to rev-vdW-DF2, so their agreement shows little, and RPBE has no dispersion, so it binds large fragments too weakly. A star marks what is adsorbed. Each fragment is alone in its cell on a clean face, where a film that grows is crowded and rough. Energies are electronic, with no zero-point energy unless they say so. Against 9 binding energies of H, O and small molecules on Ru, Rh and Ir, derived from measurements, the mean absolute error was 0.33 eV (29% of the mean size) in rev-vdW-DF2, 0.49 (43%) in r²SCAN+rVV10, 0.33 (29%) in optB88-vdW and 0.29 (25%) in RPBE. In rev-vdW-DF2, all of them were too strong. RPBE's error is mostly that of NH₃ and two alkanes, which it binds too weakly or not at all. In rev-vdW-DF2, 7 differences between them of over 0.2 eV (0.61 on average) were 25% off, and 100% had the right sign. So rev-vdW-DF2 missed our pass mark (0.2 eV and 25%, with differences under 50% off and 85% right in sign). Trends between faces are barely tested. No measured case had a halogen, a precursor or a large ligand, or was on Mo or a compound."], "members": [{"member": "Ir(211)", "rev-vdW-DF2": 4.83, "r²SCAN+rVV10": 5.25, "optB88-vdW": 5.06, "RPBE": 7.13}, {"member": "Ru(10-11)", "rev-vdW-DF2": 4.59, "r²SCAN+rVV10": 5.15, "optB88-vdW": 4.71, "RPBE": 6.77}], "agreement": {"margin": 0.05, "all methods but RPBE": {"on_each_member's_sign": {"agree": 2, "disagree": 0}, "on_each_pair's_order": {"agree": 1, "disagree": 0}}, "all methods": {"on_each_member's_sign": {"agree": 2, "disagree": 0}, "on_each_pair's_order": {"agree": 1, "disagree": 0}}, "r²SCAN+rVV10 against rev-vdW-DF2": {"on_each_member's_sign": {"agree": 2, "disagree": 0}, "on_each_pair's_order": {"agree": 1, "disagree": 0}, "mean_difference": 0.49, "mean_absolute_difference_as_percent_of_the_mean_size": 10.4, "mean_absolute_difference_in_changes_between_members_as_percent_of_their_mean_size": 58.3}, "optB88-vdW against rev-vdW-DF2": {"on_each_member's_sign": {"agree": 2, "disagree": 0}, "on_each_pair's_order": {"agree": 1, "disagree": 0}, "mean_difference": 0.175, "mean_absolute_difference_as_percent_of_the_mean_size": 3.7, "mean_absolute_difference_in_changes_between_members_as_percent_of_their_mean_size": 45.8}, "RPBE against rev-vdW-DF2": {"on_each_member's_sign": {"agree": 2, "disagree": 0}, "on_each_pair's_order": {"agree": 1, "disagree": 0}, "mean_difference": 2.24, "mean_absolute_difference_as_percent_of_the_mean_size": 47.6, "mean_absolute_difference_in_changes_between_members_as_percent_of_their_mean_size": 50.0}}}]}